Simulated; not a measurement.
{"formula": "MgHgZn2Se4", "space_group": "I-42m", "property": "point defect", "of": {"defect": "Se vacancy"}, "method": {"name": "DD-RSH-CAM supercell at one k-point, with the atoms held where r²SCAN+rVV10 left them after a search in PBEsol, and corrected for its size", "program": "VASP 6.6.1, with our DFT code for the band gap and the permittivities, and pydefect 0.10.1 for the correction", "known_error": "Seven anion vacancies' levels were 0.2 eV from measured ones on average."}, "notes": ["Charges from +2 to −2 were calculated, in a supercell of 48 atoms whose images lie 10.9 Å apart. There, at one mean-value k-point, away from Γ, VASP relaxed 14 defect structures with PBEsol, and then, with r²SCAN+rVV10, the best at each charge that the defect held. A relaxation stops, often at its first step in the second functional, once it is predicted to gain under 4 meV more in the first or 8 meV in the second, and that gain is counted. One that runs out of steps may have up to 50 meV left. The size correction (after Kumagai and Oba) uses a static permittivity of 10.7 to 10.8 by axis.", "Only the nearest neighbours are listed, so longer bonds may be left out.", "The remaining notes are on the crystal's structure and ground state.", "The gap in r²SCAN+rVV10 is typically 20 to 30% too narrow, by our tests.", "With spin–orbit coupling a gap in r²SCAN+rVV10 is usually too narrow, so it needn't be nearer the real one than the gap without."], "values": {"host_band_gap_eV": 2.52, "stable_charges": [2, 0], "transition_levels": [{"charges": "+2/0", "above_valence_band_eV": 1.24, "below_conduction_band_eV": 1.29}]}, "structure": {"cell": {"a": 5.789, "c": 11.845}, "sites": [["Mg", "2a", 0, 0, 0], ["Hg", "2b", 0, 0, 0.5], ["Zn", "4d", 0, 0.5, 0.25], ["Se", "8i", 0.2421, 0.2421, 0.1352]], "relaxed_in": "r²SCAN+rVV10", "starting_structure": "a calculated one from the Alexandria database"}, "ground_state": {"method": "r²SCAN+rVV10", "program": "our DFT code", "energy_above_hull_meV_per_atom": 29, "magnetic_order": "none"}, "notes_on_the_results": {"notes": ["VASP then ran DD-RSH-CAM on five of the defect's structures and on the perfect cell, with the atoms held. Those are the states that were stable in r²SCAN or might become so, and the hybrid hasn't tested any other charge. The valence-band top is the perfect cell's highest level, moved by r²SCAN's step from its k-point to the true top, and the gap of 2.5 eV is DD-RSH-CAM's by our DFT code. These values leave out spin–orbit coupling, which narrows the ground state's gap by 0.11 eV. DD-RSH-CAM's share of exact exchange falls from 100% at short range to 15% at long range, which is the inverse of the crystal's electronic permittivity, and is half way between at 0.4 Å.", "As the Fermi level rises through the gap, the defect's charge goes from +2 to 0. (+2/0) lies 1.24 eV above the valence-band top and 1.29 eV below the conduction-band bottom. It takes more than one electron at once (negative U), and there the charge +1 lies 0.52 eV higher. No negative state was found to be stable in the gap.", "Counting from the valence-band top, the study from r²SCAN+rVV10's energies, in HSE06's gap of 2.0 eV, has (+2/0) at 0.68 eV. That puts (+2/0) 1.30 eV below HSE06's conduction-band bottom.", "At a charge of +2, its 2 nearest Zn (at first 2.46 Å away) move about 0.65 Å outwards, its nearest Mg (at first 2.55 Å away) moves about 0.55 Å outwards, and its nearest Hg (at first 2.65 Å away) moves about 0.55 Å outwards. At a charge of 0, one Hg atom nearby moves 1.4 Å towards the site, and then has 1 Mg at 2.81 Å, 3 Se at 3.01 to 3.23 Å and 1 Zn at 3.35 Å."]}, "run_times": {"this_property": ["Our DFT code, r²SCAN DFPT permittivity and Born charges with their ground state (8 atoms, 147 k-points, further k-points of its own for the field's response): 34 s on 16 vCPUs (AMD EPYC).", "Our DFT code, RPA@r²SCAN dielectric matrix at one q-point with its ground state (8 atoms, 4 k-points, 828 empty bands, 150 eV screening cutoff): 21 s on 16 vCPUs (AMD EPYC).", "Our DFT code, DD-RSH-CAM single point (8 atoms, 75 k-points): 36 s on 16 vCPUs (AMD EPYC).", "Our DFT code, r²SCAN single point, 2 runs (8 atoms): 5 s (75 k-points) and 17 s (200 k-points) on 4 vCPUs (AMD EPYC).", "Our DFT code, r²SCAN single point with band energies, 2 runs (8 atoms, 75 k-points): 11 s (bands at 3 k-points) and 13 s (bands at 49 k-points) on 4 vCPUs (AMD EPYC).", "Our DFT code, HSE06 single point (8 atoms, 75 k-points): 39 s on 16 vCPUs (AMD EPYC).", "Our DFT code, r²SCAN single point with band energies (8 atoms, 5×5×5 k-mesh, bands at 4 k-points): 11 s on 4 vCPUs (AMD EPYC).", "Our DFT code, r²SCAN DFPT Γ-point phonons, permittivity and Born charges with their ground state (8 atoms, 147 k-points, further k-points of its own for the field's response): 54 s on 16 vCPUs (AMD EPYC).", "pydefect, finite-size charge corrections, 19 runs: 2 to 4 s each on 4 vCPUs (AMD EPYC), summing to 49 s.", "Its runs, timed or not, include those on the perfect crystal, and the semilocal search for the defect's structures."]}}